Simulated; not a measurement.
{"formula": "Fe5ZnGa2", "space_group": "I4/mmm", "property": "Bader charges", "method": {"name": "r²SCAN, with Bader's analysis of the density", "program": "our DFT code", "known_error": "In our tests on over 100 crystals, our DFT code's and VASP's mean charges of an element differed by 0.01 e in the median, and by about 0.3 e at most, in perchlorates, where our DFT code's match a calculation with all the electrons."}, "notes": ["Sites are numbered by element in the order of the structure's list, and are given only where an element's atoms differ by 0.05 e or more.", "A Bader charge is not an oxidation state: in a salt it's usually smaller, and in an alloy it also counts how the atoms share the space.", "Our own script averages the atoms' charges, and gives any maximum of the density on a bond between two like atoms of a non-metal or metalloid to those atoms.", "Electrons between the atoms, as in an electride, count as an atom's unless the density has a maximum there.", "The remaining notes are on the crystal's structure and ground state.", "r²SCAN puts the magnetic metals Cr, Fe and Co too low in energy beside many of their compounds, so one that has been made can seem unstable, most of all where that element is among its competing phases.", "r²SCAN can give a metal moments that are too large, or that the real one lacks, and can choose the wrong order."], "structure": {"cell": {"a": 5.158, "c": 7.492}, "sites": [["Fe", "2a", 0, 0, 0], ["Fe", "8f", 0.25, 0.25, 0.25], ["Zn", "2b", 0, 0, 0.5], ["Ga", "4c", 0, 0.5, 0]], "relaxed_in": "r²SCAN", "starting_structure": "a calculated one from the Alexandria database"}, "values": {"mean_charges_e": {"Fe": 0.07, "Zn": -0.07, "Ga": -0.13}, "charges_of_unlike_sites_e": {"Fe1": 0.02, "Fe2": 0.08}, "mean_basin_volumes_Å3": {"Fe": 12.1, "Zn": 12.3, "Ga": 13.5}}, "ground_state": {"method": "r²SCAN", "program": "our DFT code", "energy_above_hull_meV_per_atom": 23, "magnetic_order": "ferromagnetic"}, "run_times": {"this_property": ["Our DFT code, r²SCAN single point with Bader charges (8 atoms, 10×10×10 k-mesh, spin-polarised): 72 s on 4 vCPUs (AMD EPYC)."]}}